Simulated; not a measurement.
{"formula": "K2ZnNp3O12", "space_group": "C2/m", "property": "refractive index and optical absorption", "method": {"name": "r²SCAN by independent particles, moved to HSE06's gap, without excitons, local fields, phonons or spin–orbit coupling", "program": "dft", "known_error": "We have no test on magnets, and in our tests on 54 other crystals with direct gaps over 1.2 eV, it missed the refractive index measured below the gap by 3% on average."}, "notes": ["Spin–orbit coupling, which is left out, splits a partly filled f shell, and may change the gap and this spectrum markedly.", "The onsets share the error of HSE06's gap. We have no test on such magnets, and in our tests on four magnetic dioxides of actinides HSE06 missed the measured gap by 0.3 eV on average.", "Coordinates of k are in the reciprocal axes of the conventional cell.", "The remaining notes are on the crystal's structure and ground state.", "A partly filled 5f shell has several states in r²SCAN, and a calculation can end in one that is up to 0.1 eV per atom above the lowest, with another gap and another ranking of the magnetic orders. An order of the 5f electrons can distort a crystal far more here than it really does: in our tests it strained a cubic one by 3.5%.", "The ground state's moments on neptunium are the spins alone, without the orbital moments that spin–orbit coupling brings. The real moments on neptunium, and their order, may be quite different, or they may vanish.", "r²SCAN puts the filled 5f levels of neptunium too high and the empty ones too low, so the real gap may be much wider than r²SCAN's, as it was by 1.5 to 2 eV in our tests of three dioxides.", "The ground state's two gaps alone don't show whether spin–orbit coupling has inverted the bands.", "With spin–orbit coupling a gap in r²SCAN is usually too narrow, unless the bands are inverted, so it needn't be nearer the real one than the gap without.", "r²SCAN can choose the wrong magnetic order, or give one to a crystal that really has none."], "caution": "Some of these results are doubtful; see the notes after them.", "structure": {"cell": {"a": 12.605, "b": 7.921, "c": 7.338, "beta": 120.72}, "sites": [["K", "4i", 0.3192, 0, 0.488], ["Zn", "2a", 0, 0, 0], ["Np", "2c", 0, 0, 0.5], ["Np", "4e", 0.25, 0.25, 0], ["O", "4i", 0.0614, 0, 0.3148], ["O", "4i", 0.316, 0, 0.0743], ["O", "8j", 0.1307, 0.1874, 0.0645], ["O", "8j", 0.1322, 0.1956, 0.6827]], "relaxed_in": "r²SCAN", "starting_structure": "a calculated one from the Alexandria database"}, "values": {"refractive_index_at_long_wavelengths": 1.99, "electronic_permittivity": 3.94, "refractive_index_at_589_nm": 2.06, "refractive_index_at_589_nm_by_polarisation": {"at 9° from a": 2.0, "nearly perpendicular to the ab plane": 2.08, "along b": 2.09}, "birefringence_at_long_wavelengths": 0.046, "birefringence_at_589_nm": 0.084, "abbe_number": 17, "onset_of_direct_absorption_at_1_per_μm_eV": 2.89, "onset_above_band_gap_eV": 0.05, "onset_of_direct_absorption_at_10_per_μm_eV": 4.12, "direct_absorption_at_589_nm_per_μm": 0, "efficiency_of_an_ideal_solar_cell_0.5_μm_thick_by_direct_absorption_percent": 1.6}, "ground_state": {"method": "r²SCAN", "program": "dft", "energy_above_hull_meV_per_atom": 76, "magnetic_order": "ferromagnetic", "kind_of_order_is_decided_in_this_method": false}, "notes_on_the_results": {"notes": ["Every transition is moved up by 2.21 eV, which makes the least direct gap 2.89 eV, as in HSE06. The band gap in HSE06 is 2.84 eV, and without a phonon or the flip of a spin nothing is absorbed between the two.", "The transition across r²SCAN's least direct gap, at the zone-boundary point k = (0, 0, 0.5), is forbidden or nearly so: its Kane energy 2|p|²/m is under 0.01 eV. No transition at that point up to 3.0 eV higher has a mean Kane energy of 1 eV.", "Some polarisation reaches 1 per μm at 2.89 eV, but from 2.99 to 3.71 eV none does, and only at 4.34 eV do they all. The first polarisation lies at 52° from c and the last at 13° from a, 82° apart. In between, the strongest absorption falls back to 0.00 per μm, at 3.10 eV.", "Up to 10 eV, the mean ε₂, smoothed by 0.1 eV, has peaks of 3.9 at 4.7 eV, 3.5 at 5.4 eV and 4.1 at 8.5 eV.", "Sunlight (AM1.5G) offers 2.8 mA/cm² above the band gap of 2.84 eV, of which a film 500 nm thick on a mirror, with no reflection at its front, absorbs 0.7 by direct transitions. With only the radiative loss of a perfect absorber with that gap, a film's efficiency would be 1.6%. That is as uncertain as the absorption near the edge.", "The shift exceeds the gap that it corrects, so the strength of the absorption near the edge is uncertain. Where that absorption is strong, the index is uncertain too, even at long wavelengths. In a magnet one shift for all transitions is crude, and those within an ion's own shell, which colour many such crystals, are missing. With Np, spin–orbit coupling could lower the edge by anything from almost nothing to about 1.2 eV, and no value from this spectrum is corrected for that. If p, d or f levels of Np form a band edge, spin–orbit coupling mixes them, which can brighten a weak or forbidden transition, though not one that parity forbids, and can shrink the spread between polarisations. r²SCAN misplaces the f levels of Np, so the transitions from or to them are unreliable.", "A weaker band lies below the main absorption, and the onset at 1 per μm may be either's.", "The remaining notes are on the crystal's structure and ground state.", "The crystal's relaxation began in space group R-3m with 18 atoms in the primitive cell, and didn't keep that symmetry.", "The magnetic order is undecided, since the lowest states are too close to rank with confidence."]}, "run_times": {"this_property": ["HSE06 single point with band energies, 2 runs (18 atoms, 3×3×3 k-mesh, bands at 6 k-points, spin-polarised): 3.4 to 4.3 min each on 16 vCPUs (Intel Xeon).", "PBEsol+U single point, 2 runs (18 atoms, 2×2×2 k-mesh, spin-polarised): 14 to 20 s each on 4 vCPUs (AMD EPYC).", "PBEsol+U search for the lowest filling of the orbitals (18 atoms, 2×2×2 k-mesh, spin-polarised, light settings): 25 s on 4 vCPUs (AMD EPYC).", "r²SCAN single point with independent-particle optics, 2 runs (18 atoms, 196 k-points, spin-polarised): 59 s (1 k-point for the optics, 61 empty bands) and 19 min (99 empty bands, k·p interpolation between the k-points) on 16 vCPUs (Intel Xeon).", "Together these used 7.5 vCPU-hours."]}}